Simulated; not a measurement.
{"formula": "Sr7W4O19", "space_group": "C2/m", "property": "phonon spectrum", "method": {"name": "harmonic phonons by finite displacements in r²SCAN", "program": "Our DFT code for the forces and phonopy 4.13 for the interpolation, with our own scripts for the force constants and sums", "known_error": "In our tests of r²SCAN, 11 of 136 crystals with a measured structure had an imaginary mode, and in 7 crystals whose lowest mode was at 20i to 73i cm⁻¹, VASP's lay within 9 cm⁻¹ of it."}, "notes": ["The force constants are from frozen waves at 6 distinct wavevectors, on a superlattice that is at least 11 Å across.", "The LO–TO splitting is from Born charges and ε∞ found by perturbation theory in our DFT code with r²SCAN.", "The zone's boundary is listed only where a wave doubles the cell.", "The dispersion's lines are in the reciprocal axes of the conventional cell, and run from Γ up to the wave that doubles the primitive cell. A point with * is interpolated, which is least sure for the lowest branches, and can make a real mode imaginary. At ζ = 0 the longitudinal modes have their shift for that direction.", "A negative frequency is an imaginary one.", "Wavevectors q are in the reciprocal axes of the conventional cell.", "The values leave out spin–orbit coupling.", "The remaining notes are on the crystal's structure and ground state.", "In a wide-gap oxide of Ti, V, Nb, Ta, Mo or W, the gap in r²SCAN is typically 0 to 15% below the measured edge of absorption, by our tests."], "caution": "Some of these results are doubtful; see the notes after them.", "structure": {"cell": {"a": 13.728, "b": 5.597, "c": 10.442, "beta": 98.17}, "sites": [["Sr", "2a", 0, 0, 0], ["Sr", "4i", 0.0829, 0, 0.6615], ["Sr", "4i", 0.2924, 0, 0.9125], ["Sr", "4i", 0.3604, 0, 0.5474], ["W", "4i", 0.1748, 0, 0.2825], ["W", "4i", 0.4638, 0, 0.1808], ["O", "2b", 0, 0.5, 0], ["O", "4i", 0.1007, 0, 0.4277], ["O", "4i", 0.1949, 0, 0.1118], ["O", "4i", 0.4535, 0, 0.3559], ["O", "8j", 0.0713, 0.2598, 0.2149], ["O", "8j", 0.1219, 0.2549, 0.8706], ["O", "8j", 0.2426, 0.2582, 0.6539]], "relaxed_in": "r²SCAN", "starting_structure": "a calculated one from the Materials Project"}, "values": {"has_imaginary_modes": true, "most_imaginary_frequency_cm-1": -57, "most_imaginary_at": "q = (1, 0, 1/2)", "highest_frequency_cm-1": 889, "optical_frequencies_at_gamma_cm-1": [-37, 35, 74, 75, 75, 81, 86, 90, 94, 96, 103, 103, 104, 107, 110, 111, 113, 114, 115, 123, 124, 128, 133, 139, 143, 147, 147, 156, 156, 166, 169, 173, 173, 180, 195, 196, 199, 199, 212, 241, 244, 252, 255, 264, 272, 292, 297, 302, 303, 308, 315, 322, 325, 339, 346, 354, 379, 382, 403, 424, 430, 437, 441, 455, 457, 458, 469, 471, 571, 586, 592, 592, 605, 613, 634, 685, 689, 699, 700, 705, 707, 730, 796, 843, 852, 873, 887], "frequencies_at_zone_boundary_cm-1": {"q = (1, 0, 1/2)": [-57, 34, 37, 58, 61, 71, 72, 72, 76, 83, 87, 92, 100, 104, 109, 111, 111, 112, 113, 118, 120, 126, 127, 130, 140, 141, 142, 142, 149, 155, 162, 165, 169, 174, 178, 178, 183, 185, 195, 196, 218, 229, 234, 237, 244, 248, 252, 257, 268, 275, 278, 296, 315, 318, 338, 360, 367, 377, 380, 381, 408, 415, 417, 430, 433, 443, 455, 456, 457, 466, 469, 557, 584, 586, 592, 601, 648, 686, 688, 701, 701, 702, 706, 742, 759, 784, 849, 858, 874, 889], "q = (1, 0, 0)": [-48, 24, 45, 60, 66, 66, 74, 78, 81, 83, 85, 96, 98, 100, 105, 109, 111, 113, 113, 118, 121, 124, 125, 127, 141, 144, 145, 149, 153, 158, 164, 166, 166, 170, 172, 178, 179, 185, 194, 201, 218, 230, 236, 239, 239, 242, 245, 260, 268, 272, 283, 310, 316, 318, 346, 358, 359, 362, 381, 387, 408, 415, 422, 425, 435, 441, 452, 457, 458, 463, 470, 555, 586, 588, 592, 593, 660, 666, 687, 688, 699, 707, 738, 741, 748, 781, 852, 854, 877, 888], "q = (0, 0, 1/2)": [-25, -17, 42, 48, 49, 58, 65, 73, 78, 79, 90, 94, 95, 98, 102, 102, 108, 110, 111, 114, 118, 122, 124, 124, 130, 130, 132, 133, 144, 155, 156, 165, 170, 176, 180, 183, 185, 189, 199, 202, 205, 222, 243, 243, 245, 256, 276, 287, 291, 300, 303, 307, 316, 322, 323, 339, 344, 354, 378, 381, 397, 399, 431, 431, 439, 445, 454, 455, 458, 469, 479, 586, 586, 592, 599, 614, 616, 657, 686, 688, 695, 701, 705, 730, 797, 800, 846, 849, 874, 887], "q = (1/2, 1/2, 0)": [51, 71, 73, 76, 77, 82, 83, 87, 87, 93, 96, 98, 102, 104, 105, 108, 110, 116, 119, 124, 125, 131, 133, 135, 137, 138, 146, 151, 153, 154, 157, 166, 177, 179, 181, 184, 189, 206, 210, 222, 227, 244, 248, 253, 254, 266, 276, 277, 294, 301, 312, 325, 326, 332, 334, 356, 368, 369, 376, 383, 391, 403, 418, 420, 428, 431, 436, 439, 459, 466, 483, 559, 583, 589, 593, 603, 610, 634, 678, 688, 696, 721, 755, 756, 780, 792, 852, 857, 858, 875], "q = (1/2, 1/2, 1/2)": [68, 69, 74, 75, 78, 79, 81, 83, 89, 92, 97, 98, 98, 105, 106, 108, 108, 114, 115, 122, 124, 125, 127, 135, 143, 144, 144, 150, 158, 159, 165, 166, 172, 176, 178, 193, 194, 204, 209, 223, 224, 245, 247, 253, 260, 261, 270, 276, 295, 306, 310, 312, 324, 330, 349, 357, 361, 370, 375, 378, 398, 400, 420, 420, 427, 430, 435, 446, 460, 472, 480, 555, 585, 586, 589, 603, 615, 643, 675, 688, 701, 721, 747, 750, 787, 792, 853, 858, 858, 875]}, "dispersion_cm-1": {"(ζ, 0, 0)": {"ζ = 0": [-37, 0, 0, 0, 35, 74, 75, 75, 81, 86, 90, 94, 96, 103, 103, 107, 110, 111, 111, 113, 115, 121, 123, 125, 133, 137, 139, 144, 147, 153, 156, 166, 169, 173, 173, 175, 180, 196, 196, 199, 199, 212, 241, 244, 252, 255, 270, 292, 292, 297, 303, 305, 308, 315, 322, 336, 339, 353, 379, 382, 403, 408, 430, 430, 441, 443, 455, 458, 460, 470, 471, 571, 586, 592, 592, 606, 613, 675, 685, 689, 699, 705, 707, 730, 790, 796, 843, 854, 873, 888], "ζ = 1/2*": [-38, 35, 40, 43, 61, 63, 70, 78, 83, 84, 88, 90, 98, 102, 103, 105, 106, 112, 112, 114, 115, 123, 127, 128, 134, 141, 144, 145, 149, 158, 161, 164, 166, 168, 173, 179, 182, 188, 196, 199, 211, 217, 240, 242, 245, 252, 254, 274, 281, 282, 292, 303, 315, 321, 336, 344, 356, 358, 381, 383, 402, 415, 426, 428, 438, 442, 457, 457, 458, 465, 471, 562, 586, 589, 592, 596, 641, 672, 686, 689, 699, 707, 716, 735, 773, 790, 848, 853, 876, 888], "ζ = 1": [-48, 24, 45, 60, 66, 66, 74, 78, 81, 83, 85, 96, 98, 100, 105, 109, 111, 113, 113, 118, 121, 124, 125, 127, 141, 144, 145, 149, 153, 158, 164, 166, 166, 170, 172, 178, 179, 185, 194, 201, 218, 230, 236, 239, 239, 242, 245, 260, 268, 272, 283, 310, 316, 318, 346, 358, 359, 362, 381, 387, 408, 415, 422, 425, 435, 441, 452, 457, 458, 463, 470, 555, 586, 588, 592, 593, 660, 666, 687, 688, 699, 707, 738, 741, 748, 781, 852, 854, 877, 888]}, "(0, ζ, 0)": {"ζ = 0": [-28, 0, 0, 0, 35, 74, 75, 81, 86, 89, 90, 94, 96, 103, 103, 104, 107, 110, 111, 113, 114, 115, 125, 128, 133, 139, 143, 144, 147, 147, 156, 163, 166, 173, 173, 180, 195, 196, 197, 199, 212, 230, 244, 250, 255, 264, 272, 292, 297, 302, 303, 308, 315, 322, 325, 337, 346, 353, 379, 382, 395, 403, 424, 430, 437, 441, 455, 457, 461, 469, 471, 571, 586, 592, 605, 613, 634, 636, 687, 689, 700, 705, 707, 730, 796, 798, 843, 852, 873, 887], "ζ = 1/2*": [52, 72, 74, 76, 81, 85, 85, 87, 87, 90, 93, 101, 102, 105, 108, 108, 109, 114, 118, 119, 130, 131, 133, 134, 137, 141, 144, 146, 154, 156, 159, 167, 172, 176, 180, 183, 194, 206, 208, 221, 226, 248, 248, 251, 262, 267, 278, 289, 290, 297, 303, 314, 322, 332, 352, 357, 359, 368, 378, 386, 392, 402, 416, 423, 429, 430, 438, 438, 458, 466, 482, 558, 586, 590, 593, 596, 623, 625, 679, 686, 698, 720, 750, 761, 781, 791, 853, 857, 859, 875], "ζ = 1": [-48, 24, 45, 60, 66, 66, 74, 78, 81, 83, 85, 96, 98, 100, 105, 109, 111, 113, 113, 118, 121, 124, 125, 127, 141, 144, 145, 149, 153, 158, 164, 166, 166, 170, 172, 178, 179, 185, 194, 201, 218, 230, 236, 239, 239, 242, 245, 260, 268, 272, 283, 310, 316, 318, 346, 358, 359, 362, 381, 387, 408, 415, 422, 425, 435, 441, 452, 457, 458, 463, 470, 555, 586, 588, 592, 593, 660, 666, 687, 688, 699, 707, 738, 741, 748, 781, 852, 854, 877, 888]}, "(0, 0, ζ)": {"ζ = 0": [-37, 0, 0, 0, 35, 74, 75, 75, 81, 86, 90, 94, 100, 103, 103, 104, 107, 111, 113, 113, 115, 121, 123, 125, 129, 133, 139, 145, 147, 152, 156, 161, 169, 173, 173, 180, 188, 196, 199, 199, 201, 212, 241, 244, 252, 255, 272, 292, 295, 297, 303, 308, 315, 322, 323, 339, 343, 353, 379, 382, 394, 403, 430, 430, 441, 444, 455, 458, 458, 471, 472, 586, 592, 592, 595, 613, 616, 652, 685, 689, 699, 705, 707, 724, 796, 801, 843, 852, 873, 887], "ζ = 1/4*": [-33, 13, 26, 34, 44, 65, 68, 71, 75, 83, 91, 94, 96, 102, 104, 109, 110, 111, 112, 113, 117, 121, 122, 124, 130, 133, 134, 136, 148, 149, 156, 168, 171, 175, 176, 177, 186, 194, 199, 200, 203, 217, 243, 244, 248, 256, 274, 290, 292, 298, 304, 310, 313, 322, 322, 340, 343, 354, 379, 382, 395, 401, 430, 430, 440, 445, 455, 456, 458, 469, 476, 586, 588, 592, 598, 613, 616, 654, 686, 689, 699, 700, 706, 728, 797, 801, 844, 851, 873, 887], "ζ = 1/2": [-25, -17, 42, 48, 49, 58, 65, 73, 78, 79, 90, 94, 95, 98, 102, 102, 108, 110, 111, 114, 118, 122, 124, 124, 130, 130, 132, 133, 144, 155, 156, 165, 170, 176, 180, 183, 185, 189, 199, 202, 205, 222, 243, 243, 245, 256, 276, 287, 291, 300, 303, 307, 316, 322, 323, 339, 344, 354, 378, 381, 397, 399, 431, 431, 439, 445, 454, 455, 458, 469, 479, 586, 586, 592, 599, 614, 616, 657, 686, 688, 695, 701, 705, 730, 797, 800, 846, 849, 874, 887]}}, "density_of_states": {"bin_width_cm-1": 50, "percent_of_modes": [1, 13, 18, 11, 7, 7, 6, 6, 7, 4, 0, 5, 3, 4, 3, 3, 1, 4], "percent_imaginary": 0.2}, "mean_frequency_cm-1": null, "zero_point_energy_meV_per_atom": null, "vibrational_entropy_J_per_K_mol_atoms": null, "isochoric_heat_capacity_J_per_K_mol_atoms": null}, "ground_state": {"method": "r²SCAN", "program": "our DFT code", "energy_above_hull_meV_per_atom": 4, "magnetic_order": "none"}, "notes_on_the_results": {"notes": ["There are imaginary modes at 4 of the 6 wavevectors that were calculated. The lowest calculated mode is 57i cm⁻¹ at q = (1, 0, 1/2). It has 88% of its kinetic energy on O. O moves furthest. So the crystal would distort at 0 K, unless zero-point motion prevents it. Heat can make such a structure stable, which harmonic phonons can't show.", "The optical frequencies at Γ are without the shift of the longitudinal modes, which takes none above the highest.", "The sums over the modes don't count as values, since they need every mode to be real. With every imaginary mode, which is 0.2% of all, taken as a real one of the same size, the sums over the zone give a mean frequency of 325 cm⁻¹, a zero-point energy of 60.5 meV per atom, and at 298 K an entropy of 23.9 and a heat capacity of 19.7 J/(K·mol of atoms). The lowest gap in the spectrum runs from 483 to 554 cm⁻¹."]}, "run_times": {"this_property": ["Our DFT code, r²SCAN single point, 236 runs: from 13 s (30 atoms, 48 k-points) to 89 s (60 atoms, 24 k-points) on 16 vCPUs (AMD EPYC), summing to 2.2 h.", "Our DFT code, r²SCAN DFPT permittivity and Born charges with their ground state (30 atoms, 30 k-points, further k-points of its own for the field's response): 38 s on 16 vCPUs (AMD EPYC).", "phonopy, phonon spectrum and thermal properties from given force constants (30 atoms): 15 s on 4 vCPUs (AMD EPYC).", "phonopy, phonon density of states from given force constants (30 atoms): 7 s on 4 vCPUs (AMD EPYC).", "phonopy, phonon dispersion from given force constants (30 atoms): 2 s on 4 vCPUs (AMD EPYC).", "Together these used 36 vCPU-hours."]}}